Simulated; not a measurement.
{"formula": "Ba3NdIrO6", "space_group": "R-3c", "property": "relaxed structure and formation energy", "method": {"name": "r²SCAN", "program": "our DFT code", "known_error": "On compounds of trivalent lanthanides with 4f in the core in our tests, it missed measured volumes by 1.5% and five formation enthalpies by 0.1 eV per atom on average. Its competing phases and elements may have used any of our builds. Put on one zero, their energies agreed within 0.13 meV per atom in nine of ten, but about one magnetic run in fifty ended in another state."}, "notes": ["A learned potential took the relaxation's first steps, and DFT finished it. No distortion of lower symmetry was looked for, except any that an order of spins or orbitals brings, so the crystal may be unstable against one.", "The values with spin–orbit coupling rest on a further run, with no atom moved. All the others leave it out.", "The hull is built from a list of measured and predicted phases of these elements, in the same method. Most of those were relaxed by a learned potential and then loosely by DFT, which in a few left the potential's cell as it was.", "The formation energy is relative to bcc Ba, double hcp Nd, fcc Ir and O₂ molecules.", "Our list of phases has no other structure of this formula, so none was compared.", "Nd is calculated as trivalent, with its 4f electrons held in the core, so their moment and levels are left out. Its PAW file is pslibrary's, regenerated with an added f projector that was set by agreement with VASP.", "Holding 4f in the core leaves false steps in formation energy from one lanthanide to the next. In our tests against measurement, and relative to La₂O₃, the sesquioxides in plain r²SCAN are bound too weakly by 0.4 eV for each Pr, 0.25 for Nd and 0.1 for Sm, and too strongly by up to 0.1 for Tb to Er and 0.2 for Tm. Gd's and Lu's, with 4f in the valence, are 0.15 and 0.2 too weak on that scale. The steps are smaller in alloys. The energy above the hull mostly cancels these steps. A frozen 4f shell overstates the lanthanides' contraction. In our r²SCAN tests against measured cells, insulators' volumes were typically 2% too large with Pr or Nd and 1 to 2% too small with Dy to Tm, against 0.5% too large with Y, La or Lu.", "The gap in r²SCAN is usually too narrow, but the 4f levels that are left out, above all Pr's and Tb's, can really lie inside a wide gap, and make the real one narrower still.", "With spin–orbit coupling a gap in r²SCAN is usually too narrow, so it needn't be nearer the real one than the gap without.", "Its values with spin–orbit coupling are our DFT code's without it, plus the changes that VASP finds in r²SCAN, since our DFT code can't add it with our PAW files that hold 4f electrons in the core."], "values": {"formation_energy_eV_per_atom": -2.63, "energy_above_hull_meV_per_atom": 0, "band_gap_eV": 2.02, "gap_is_direct": false, "least_direct_gap_eV": 2.12, "density_g_per_cm3": 7.66, "volume_Å3_per_atom": 16.64, "magnetic_order_without_4f_moments": "none", "formation_energy_with_spin_orbit_eV_per_atom": -2.633, "band_gap_with_spin_orbit_eV": 1.88, "least_direct_gap_with_spin_orbit_eV": 1.95, "dimensions_of_bonding": 3, "is_polar": false, "nearest_neighbours_Å": {"Ir–O": 2.13, "Nd–O": 2.38, "Ba–O": 2.7}, "neighbours": {"Ba": "8 O at 2.70 to 2.87 Å", "Nd": "6 O at 2.38 Å [NdO₆ trigonal prism]", "Ir": "6 O at 2.13 Å [IrO₆ octahedron, angles 87 to 93°]", "O": "1 Ir at 2.13 Å, 1 Nd at 2.38 Å and 4 Ba at 2.70 to 2.87 Å"}, "shortest_distances_of_other_pairs_Å": {"Nd–Ir": 2.96, "Ba–Ir": 3.43, "Ba–Nd": 3.8, "Ba–Ba": 3.83}, "lowest_mixture_of_other_formulas": [{"formula": "Ba4IrO6", "space_group": "R-3c", "share_of_atoms": 0.571, "formation_energy_eV_per_atom": -2.383, "structure_is_from": "the Materials Project"}, {"formula": "BaNd2O4", "space_group": "Pnma", "share_of_atoms": 0.273, "formation_energy_eV_per_atom": -3.392, "structure_is_from": "the Materials Project"}, {"formula": "Ba2NdIrO6", "space_group": "Fm-3m", "share_of_atoms": 0.13, "formation_energy_eV_per_atom": -2.526, "structure_is_from": "the Materials Project"}, {"formula": "Ir", "share_of_atoms": 0.026}], "energy_above_that_mixture_meV_per_atom": -15}, "structure": {"cell": {"a": 10.344, "c": 11.851}, "sites": [["Ba", "18e", 0.3677, 0, 0.25], ["Nd", "6a", 0, 0, 0.25], ["Ir", "6b", 0, 0, 0], ["O", "36f", 0.0188, 0.1721, 0.3909]], "relaxed_in": "r²SCAN", "before_relaxation": {"source": "a guess, made by putting other elements into another crystal's structure, and relaxing or resizing it with learned potentials", "space_group": "R-3c", "cell": {"a": 10.324, "c": 11.873}, "sites": [["Ba", "18e", 0.367, 0, 0.25], ["Nd", "6a", 0, 0, 0.25], ["Ir", "6b", 0, 0, 0], ["O", "36f", 0.0185, 0.1712, 0.3899]]}}, "notes_on_the_results": {"notes": ["Through its 8 O, Ba shares faces with 4 Ba and 2 Ir, edges with 4 Ba and 3 Nd, and corners with 4 Ba, 2 Nd and 2 Ir. Through its 6 O, Nd shares faces with 2 Ir, edges with 9 Ba, and corners with 6 Ba. Through its 6 O, Ir shares faces with 6 Ba and 2 Nd, and corners with 6 Ba.", "The relaxed crystal is itself among the listed phases, one built by analogy with a form of NaBa₃IrO₆.", "No moments survive from a start with parallel spins.", "The band gap is indirect, from the zone-boundary point k = (0.5, 0.5, 0) to Γ. The least direct gap lies at Γ. Here k is in the reciprocal axes of the conventional cell.", "In VASP's r²SCAN, the gap with spin–orbit coupling is 1.88 eV, against 2.02 eV without it. Its band edges weren't searched for again with spin–orbit coupling, so its gap with that may be too wide."]}, "run_times": {"relaxation_and_ground_state": ["The learned potential PET-OMat, first guess at the structure, which DFT may not use (22 atoms): 11 s on 4 vCPUs (AMD EPYC).", "Our DFT code, r²SCAN single point, 2 runs (22 atoms): 31 s (32 k-points, spin-polarised) and 39 s (112 k-points) on 4 vCPUs (Intel Xeon).", "Our DFT code, r²SCAN relaxation (22 atoms, 32 k-points, 5 steps): 11 s on 16 vCPUs (Intel Xeon).", "Our DFT code, r²SCAN single point with band energies, 3 runs (22 atoms, 32 k-points): from 10 s (bands at 36 k-points) to 19 s (bands at 42 k-points) on 16 vCPUs (Intel Xeon), summing to 43 s.", "Our DFT code, r²SCAN single point with band energies, 2 runs (22 atoms, 32 k-points, bands at 15 k-points): 24 to 42 s each on 4 vCPUs (Intel Xeon)."]}}